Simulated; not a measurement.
{"formula": "BaYMg17", "space_group": "R3m", "property": "plasma frequency and Fermi velocity", "method": {"name": "r²SCAN", "program": "The DFT code and BoltzTraP2 26.3.1", "known_error": "In our tests on 28 metals, its plasma frequencies missed the measured ones by 13% in the median and were mostly too high, most of all in the magnets Fe and FeSn, at 1.7 and 2.6 times the measured."}, "notes": ["BoltzTraP2 interpolated the bands from 1008 irreducible k-points. The sums over the Fermi surface are at 300 K, without spin–orbit coupling. The plasma frequency is Drude's, unscreened. All electrons are taken to have one mean free path λ, which isn't calculated. Correlations that make electrons heavier are left out."], "values": {"plasma_frequency_eV": 3.11, "rms_fermi_velocity_1e5_m_per_s": 4.36, "resistivity_times_mean_free_path_1e-16_ohm_m2": 24.1, "lowest_plasma_frequency_eV": 3.02, "highest_plasma_frequency_eV": 3.29, "resistivity_times_mean_free_path_along_best_axis_1e-16_ohm_m2": 21.7, "resistivity_times_mean_free_path_along_worst_axis_1e-16_ohm_m2": 25.4}, "structure": {"cell": {"a": 10.401, "c": 15.326}, "sites": [["Ba", "3a", 0, 0, 0.0011], ["Y", "3a", 0, 0, 0.3341], ["Mg", "3a", 0, 0, 0.5622], ["Mg", "3a", 0, 0, 0.7591], ["Mg", "9b", 0.1671, 0.8329, 0.4969], ["Mg", "9b", 0.1692, 0.8308, 0.1487], ["Mg", "9b", 0.1733, 0.8267, 0.8448], ["Mg", "18c", 0.0375, 0.3666, 0.3301]], "relaxed_in": "r²SCAN", "starting_structure": "a calculated one from the Alexandria database"}, "ground_state": {"method": "r²SCAN", "program": "dft", "energy_above_hull_meV_per_atom": 15, "magnetic_order": "none"}, "notes_on_the_results": {"notes": ["The plasma frequency is 3.02 eV in the ab plane and 3.29 along c, with a root mean square of 3.11. On their own k-mesh, these sums have 0.49 states per eV and atom at the Fermi level.", "The resistivity times λ is 25.4 × 10⁻¹⁶ Ω m² in the ab plane and 21.7 along c, with a harmonic mean of 24.1."]}, "run_times": {"this_property": ["r²SCAN single point with band energies, 9 runs (19 atoms, 108 k-points): from 15 s (bands at 26 k-points) to 2.0 min (bands at 1,008 k-points) on 16 vCPUs (AMD EPYC), summing to 9.4 min.", "BoltzTraP2, band interpolation and Boltzmann transport, 5 runs (19 atoms, 7 bands): from 3 s (26 irreducible k-points) to 11 s (1,008 irreducible k-points) on 4 vCPUs (AMD EPYC), summing to 27 s.", "Together these used 2.5 vCPU-hours."]}}